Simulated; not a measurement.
{"formula": "Na3Np2SbTe6", "space_group": "C2/m", "property": "effective masses", "method": {"name": "r²SCAN+rVV10 without spin–orbit coupling or phonons, as the bare bands' conductivity masses, averaged over each edge's carriers at 300 K", "program": "The DFT code and BoltzTraP2 26.3.1"}, "notes": ["A carrier's mass is the harmonic mean over directions.", "The distance to the next band is the least at one k-point, among the states within 0.1 eV of the edge.", "The masses are averaged over magnetic domains.", "The moments are held in their order, which a real crystal may have lost at 300 K. Another order, even of nearly the same energy, can halve or double a heavy mass.", "In reality an actinide's 5f bands are much changed by spin–orbit coupling and by correlation, which are left out, so the figures for any edge that is made of them are only a rough guide.", "The remaining notes are on the crystal's structure and ground state.", "A partly filled 5f shell has several states in r²SCAN, and a calculation can end in one that is up to 0.1 eV per atom above the lowest, with another gap and another ranking of the magnetic orders.", "The ground state's moments on neptunium are the spins alone, without the orbital moments that spin–orbit coupling brings. The real moments on neptunium, and their order, may be quite different, or they may vanish.", "With moments on an open 5f shell, the gap in r²SCAN+rVV10 was typically one to two thirds of HSE06's in our tests, both without spin–orbit coupling, which may narrow them.", "With spin–orbit coupling a gap in r²SCAN+rVV10 is usually too narrow, so it needn't be nearer the real one than the gap without.", "r²SCAN+rVV10 can choose the wrong magnetic order, or give one to a crystal that really has none."], "caution": "Some of these results are doubtful; see the notes after them.", "structure": {"cell": {"a": 7.772, "b": 13.514, "c": 7.828, "beta": 109.44}, "sites": [["Na", "2a", 0, 0, 0], ["Na", "4g", 0, 0.3345, 0], ["Np", "4h", 0, 0.1662, 0.5], ["Sb", "2d", 0, 0.5, 0.5], ["Te", "4i", 0.2534, 0, 0.7377], ["Te", "8j", 0.242, 0.3373, 0.7389]], "relaxed_in": "r²SCAN+rVV10", "starting_structure": "a calculated one from the Alexandria database"}, "values": {"electron_mass_mₑ": 0.92, "electron_masses_by_direction_mₑ": {"along b": 0.81, "at 7° from the normal to the bc plane": 0.86, "at 7° from c": 1.2}, "electron_density_of_states_mass_mₑ": 0.93, "effective_density_of_conduction_states_at_300_K_per_cm3": 2.3e+19, "distance_to_the_next_conduction_band_of_its_spin_eV": 0.01, "hole_mass_mₑ": 5.6, "hole_masses_by_direction_mₑ": {"along b": 3.4, "at 4° from a": 6.2, "at 4° from the normal to the ab plane": 12}, "hole_density_of_states_mass_mₑ": 5.7, "effective_density_of_valence_states_at_300_K_per_cm3": 3.4e+20, "distance_to_the_next_valence_band_of_its_spin_eV": 0.05}, "ground_state": {"method": "r²SCAN+rVV10", "program": "dft", "energy_above_hull_meV_per_atom": 7, "magnetic_order": "antiferromagnetic", "kind_of_order_is_decided_in_this_method": false}, "notes_on_the_results": {"notes": ["HSE06 puts a band edge in another valley, so the masses may differ from these.", "The magnetic cell is twice as large as the crystal's primitive cell. That folds the bands, so the next band can be the same one, brought from another wavevector.", "The remaining notes are on the crystal's structure and ground state.", "In its magnetic order, a distortion strains the crystal by up to 0.4% and shifts atoms by up to 0.01 Å, which is averaged out in the structure that is given.", "The ground state's band edges weren't searched for again with spin–orbit coupling, so its gap with that may be too wide.", "Its orders lie further apart than couplings of spins could put them, mostly by their fillings of the 5f orbitals, so the order is in doubt."], "on_the_method": {"known_error": "We have no test on magnets or on bands as narrow as its holes', whose masses depend strongly on the functional, and whose real carriers often hop as small polarons."}}, "run_times": {"this_property": ["r²SCAN+rVV10 single point with band energies, 4 runs (24 atoms, 64 k-points, spin-polarised): from 8.7 min (bands at 1 k-point) to 30 min (bands at 320 k-points) on 16 vCPUs (Intel Xeon), summing to 86 min.", "r²SCAN+rVV10 single point with band energies, 2 runs (24 atoms, 64 k-points, spin-polarised): 26 min (bands at 274 k-points) and 30 min (bands at 268 k-points) on 32 vCPUs (Intel Xeon).", "BoltzTraP2, band interpolation and Boltzmann transport (24 atoms, 30 bands, 540 irreducible k-points): 7 s on 4 vCPUs (Intel Xeon).", "Together these used 53 vCPU-hours."]}}